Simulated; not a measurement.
{"material": "amorphous As₄₇Te₃₁Se₂₂", "family": "selector and phase-change alloys", "design": {"base": "As", "second": "Se", "second_percent": 22, "third": "Te", "third_percent": 31, "fourth": null, "fourth_percent": 0}, "nominal_atomic_percent": {"As": 47.0, "Se": 22.0, "Te": 31.0}, "method": "One cell of this glass, which learned potentials quenched from the melt and DFT then relaxed. One cell's values scatter about the glass's. The melts were cooled under a load, which was chosen to bring six trial glasses near their measured densities. So fast a quench leaves more disorder than a real glass has, and the composition may really crystallise or unmix. VASP then calculated the cells in r²SCAN+rVV10 at one k-point, without spin. A cell counts as relaxed if no force is over 0.15 eV/Å. A learned potential proposes how the ions follow a strain or a field, and directions in which it slides are pinned. That can leave one cell's modulus a fifth too high. The moduli are Voigt's averages, an upper bound. Neighbours are counted within 0.4 Å of the sum of their covalent radii but not across four-membered rings, and their means are over the atoms. The mean bond length averages each kind of bond's median. The formation energy is from the elements' crystals and molecules, whose runs had their own cutoff and k-meshes, with no correction. The electrons' responses are plain r²SCAN's. The spectrum is of independent electrons on a finer mesh, with the empty bands raised by HSE06's shift. Tauc's line is fitted where α is 100,000 to 400,000 per cm. The index is at 1550 nm, from that spectrum alone. The index leaves out the defects' absorption, below the Tauc gap or under 0.25 eV in r²SCAN. A nearly gapless cell's index can be a fifth from the others'.", "check_against_measurements": {"summary": "Against measurements on chalcogenide films and glasses, this method's mean error, and its root-mean-square error in a change, were: density 3% low and 4% (32 cases, and 1 with no value); Young's modulus 14% low and 20% (32 cases); index 7% high and 11% (18 cases); dielectric constant κ 4% high and 24% (8 cases, and 2 with no value); Tauc gap 22% low and 29% (27 cases). Over amorphous materials of all sorts, they were 1% high and 2% for 50 bond lengths, and 1% high and 13% for 53 coordination numbers. Between like materials the Tauc gap did no better than predicting no change. There were too few cases to judge dielectric constant κ. No formation energy or thermal conductivity was compared.", "properties": {"density": {"bar": "met", "least_change_taken_as_resolved": "10%"}, "Young's modulus": {"bar": "missed, with an error in a change of 20%, against a bar of 13% and 44% for predicting no change", "least_change_taken_as_resolved": "22%"}, "refractive index": {"bar": "missed, with an error in a change of 11%, against a bar of 3.5% and 22% for predicting no change", "least_change_taken_as_resolved": "13%"}, "mean bond length": {"bar": "missed, with an error in a change of 2.7% among films, against a bar of 2% and 22% for predicting no change", "least_change_taken_as_resolved": "4%"}, "mean coordination number": {"bar": "missed, with an error in a change of 13% (15% among films), against a bar of 10% and 69% for predicting no change", "least_change_taken_as_resolved": "17%"}}, "failed": {"Tauc gap, between like materials": "an error in a change of 29%, against a bar of 9% and 24% for predicting no change"}}, "atoms_in_the_cell": {"As": 48, "Se": 22, "Te": 31}, "density_g_per_cm3": 5.079, "youngs_modulus_gpa": 21.563, "mean_coordination": 2.554, "mean_bond_length_angstrom": 2.565, "formation_energy_ev_per_atom": 0.062, "refractive_index": 3.78, "tauc_gap_ev": 0.919, "bulk_modulus_gpa": 18.403, "shear_modulus_gpa": 8.264, "hse06_gap_between_levels_at_gamma_ev": 0.722, "failures": ["It gave no response to a field. Its ε∞ was very uneven or far too large, as a level in the gap can make it, and is left out."], "structure_from_the_learned_potential": {"cubic_cell_side_angstrom": 14.485, "positions_angstrom": {"As": [[11.976, 4.814, 11.502], [13.819, 4.049, 3.989], [14.452, 12.398, 11.766], [13.543, 6.655, 11.034], [12.085, 11.608, 14.349], [11.755, 9.991, 5.936], [2.781, 13.839, 0.963], [8.671, 12.858, 5.989], [12.583, 2.163, 1.149], [6.035, 5.034, 10.503], [6.085, 0.57, 9.572], [11.269, 7.851, 4.746], [2.777, 9.956, 10.511], [3.94, 12.078, 14.099], [12.077, 13.368, 5.823], [5.959, 11.442, 3.666], [7.819, 6.287, 4.913], [10.53, 3.458, 4.829], [5.096, 13.065, 6.708], [1.555, 3.22, 4.798], [9.046, 7.166, 14.131], [0.438, 8.008, 0.012], [2.302, 5.499, 5.425], [3.275, 7.946, 7.834], [3.637, 2.357, 13.179], [14.21, 9.896, 6.177], [7.683, 8.547, 10.826], [10.398, 3.32, 0.936], [7.507, 6.639, 9.268], [0.056, 5.741, 0.939], [12.909, 8.068, 12.994], [10.696, 13.645, 13.901], [7.763, 2.052, 12.822], [5.545, 3.61, 7.288], [10.771, 13.033, 11.497], [12.128, 12.592, 8.167], [4.472, 13.223, 9.128], [10.655, 4.943, 2.836], [11.665, 11.355, 3.85], [14.306, 14.183, 2.99], [10.165, 0.372, 5.688], [11.991, 3.887, 9.227], [0.673, 2.604, 11.051], [5.936, 8.983, 3.204], [1.805, 0.694, 13.498], [8.027, 11.97, 9.37], [11.375, 1.557, 9.859], [4.996, 8.692, 0.933]], "Se": [[0.495, 10.049, 11.252], [6.888, 0.04, 5.989], [13.874, 3.873, 12.686], [14.299, 11.538, 7.96], [8.907, 4.529, 6.203], [2.094, 13.641, 11.632], [4.395, 1.779, 8.416], [6.576, 9.787, 14.013], [8.385, 5.658, 2.676], [9.04, 9.806, 9.248], [8.412, 12.718, 11.621], [9.018, 8.339, 5.352], [2.287, 7.217, 13.239], [3.137, 10.289, 1.016], [9.605, 7.496, 11.813], [2.821, 3.616, 11.304], [3.81, 8.418, 4.1], [14.419, 12.198, 14.165], [2.735, 10.356, 8.125], [11.547, 10.815, 12.121], [2.987, 7.558, 10.188], [12.467, 4.461, 5.918]], "Te": [[2.981, 11.831, 3.658], [3.231, 4.808, 7.827], [6.992, 3.762, 0.128], [2.588, 5.194, 0.63], [5.029, 0.566, 1.535], [0.065, 3.799, 8.75], [8.589, 1.653, 1.782], [14.415, 6.559, 3.417], [2.81, 13.834, 5.659], [9.035, 9.492, 1.018], [8.69, 12.036, 3.485], [14.095, 0.53, 5.526], [8.172, 3.479, 10.678], [5.172, 2.897, 4.82], [12.277, 1.095, 13.237], [9.428, 1.083, 8.131], [14.342, 11.584, 3.282], [11.567, 6.372, 0.012], [14.237, 7.537, 7.412], [5.814, 5.933, 12.924], [12.123, 7.851, 9.167], [5.682, 11.244, 10.274], [5.944, 7.588, 7.419], [5.491, 0.594, 12.225], [11.622, 9.08, 2.341], [2.153, 2.756, 2.292], [6.262, 12.564, 0.758], [4.52, 5.639, 4.094], [13.452, 0.233, 8.969], [11.724, 0.069, 2.468], [5.99, 10.691, 6.338]]}}, "structure_relaxed_by_dft": {"cubic_cell_side_angstrom": 14.482, "positions_angstrom": {"As": [[12.018, 4.806, 11.514], [13.738, 4.284, 3.936], [0.003, 12.332, 11.694], [13.549, 6.659, 10.959], [12.203, 11.605, 14.373], [11.738, 10.041, 5.867], [2.656, 13.852, 0.878], [8.58, 12.857, 6.117], [12.624, 2.364, 1.057], [6.171, 4.903, 10.317], [5.919, 0.449, 9.61], [11.364, 7.864, 4.661], [2.809, 9.834, 10.485], [3.899, 12.012, 14.137], [12.017, 13.404, 5.886], [6.074, 11.236, 3.763], [7.799, 6.366, 4.837], [10.517, 3.499, 4.842], [4.992, 12.93, 6.826], [1.404, 3.26, 4.737], [9.079, 7.228, 14.122], [0.525, 8.095, 14.412], [2.408, 5.469, 5.351], [3.327, 7.818, 7.779], [3.627, 2.41, 13.175], [14.197, 9.961, 6.188], [7.697, 8.444, 10.767], [10.374, 3.438, 0.924], [7.649, 6.569, 9.149], [0.187, 5.813, 0.884], [12.964, 8.117, 12.911], [10.757, 13.675, 14.024], [7.766, 1.961, 12.869], [5.408, 3.323, 7.305], [10.74, 13.118, 11.584], [12.047, 12.568, 8.196], [4.362, 13.024, 9.26], [10.702, 5.02, 2.863], [11.619, 11.366, 3.761], [14.372, 0.049, 3.191], [10.052, 0.378, 5.728], [11.964, 3.881, 9.215], [0.731, 2.638, 10.923], [6.192, 8.829, 3.147], [1.759, 0.689, 13.378], [7.994, 11.964, 9.469], [11.224, 1.576, 9.908], [5.062, 8.655, 0.919]], "Se": [[0.501, 9.969, 11.192], [6.719, 14.428, 5.989], [13.958, 3.88, 12.627], [14.266, 11.618, 7.966], [8.718, 4.485, 6.064], [2.124, 13.637, 11.503], [4.157, 1.623, 8.535], [6.572, 9.838, 13.953], [8.435, 5.785, 2.605], [9.024, 9.802, 9.251], [8.401, 12.655, 11.738], [9.145, 8.306, 5.437], [2.437, 7.345, 13.23], [3.221, 10.248, 1.217], [9.657, 7.502, 11.807], [2.849, 3.707, 11.315], [4.161, 8.156, 4.154], [0.054, 12.227, 14.113], [2.761, 10.252, 8.106], [11.652, 10.905, 12.121], [3.029, 7.424, 10.136], [12.397, 4.697, 5.891]], "Te": [[2.802, 11.826, 3.78], [3.214, 4.764, 7.783], [6.965, 3.745, 0.094], [2.701, 5.185, 0.558], [4.879, 0.599, 1.571], [0.022, 3.803, 8.639], [8.573, 1.812, 1.871], [0.121, 6.696, 3.342], [2.657, 13.672, 5.992], [8.995, 9.631, 0.858], [8.623, 12.126, 3.556], [14.001, 0.652, 5.775], [8.293, 3.394, 10.762], [4.889, 2.522, 4.891], [12.295, 1.127, 13.237], [9.302, 1.193, 8.123], [14.407, 11.893, 3.223], [11.587, 6.485, 14.48], [14.222, 7.597, 7.364], [5.703, 5.764, 12.711], [12.087, 7.824, 9.104], [5.69, 11.081, 10.373], [6.01, 7.447, 7.334], [5.467, 0.575, 12.261], [11.628, 9.152, 2.272], [1.982, 2.833, 2.215], [6.206, 12.68, 0.721], [4.734, 5.272, 4.145], [13.317, 0.193, 9.165], [11.841, 0.367, 2.52], [5.944, 10.563, 6.369]]}}, "run_times": ["melt and quench on a learned NEP in LAMMPS, and an anneal on PET-MAD-S 1.6, 6 runs (99 to 101 atoms): 1,019 to 1,136 s each on 4 vCPUs (AMD EPYC).", "r²SCAN+rVV10 relaxation in VASP, 6 runs (99 to 101 atoms): 619 to 2,811 s each on 16 vCPUs (AMD EPYC, Intel Xeon).", "r²SCAN response to a field in VASP, 2 runs (99 to 101 atoms): 2,340 to 8,914 s each on 16 vCPUs (AMD EPYC).", "r²SCAN+rVV10 force constants in VASP, 2 runs (99 to 101 atoms): 684 to 787 s each on 16 vCPUs (AMD EPYC).", "r²SCAN+rVV10 elastic constants in VASP, 6 runs (99 to 101 atoms): 851 to 1,628 s each on 16 vCPUs (AMD EPYC).", "HSE06 levels in VASP, 4 runs (99 to 101 atoms): 153 to 280 s each on 16 vCPUs (AMD EPYC, Intel Xeon).", "r²SCAN optical spectrum in VASP, 4 runs (99 to 101 atoms): 415 to 1,018 s each on 16 vCPUs (AMD EPYC).", "r²SCAN response to a field in VASP, with no result, 2 runs: 186 to 7,729 s each on 16 vCPUs (AMD EPYC)."]}